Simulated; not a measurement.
{"formula": "Ni2FePaO6", "space_group": "R3", "property": "relaxed structure and formation energy", "method": {"name": "r²SCAN+U (U = 2.4 eV on Ni and 2.5 eV on Fe)", "program": "dft", "known_error": "On oxides and halides with a U in our tests, it missed measured formation enthalpies by 0.03 eV per atom and volumes by 1% on average."}, "notes": ["A learned potential took the relaxation's first steps, and DFT finished it. No distortion of lower symmetry was looked for, except any that an order of spins or orbitals brings, so the crystal may be unstable against one.", "The values with spin–orbit coupling rest on a further run, with no atom moved and the spins started along c. All the others leave it out. With Pa to Cm we haven't tested the coupling's effect on the formation energy against measurement, and it can differ much between functionals and between programs.", "The hull is built from a list of measured and predicted phases of these elements, in the same method. Most of those were relaxed by a learned potential and then loosely by DFT, which in a few left the potential's cell as it was.", "The energies of the metals with a U, and of O₂, F₂ and Cl₂, each have a shift that is fitted to measured formation enthalpies.", "A label such as Ni1 counts that element's sites, in the structure's order.", "Our list of phases has no other structure of this formula, so none was compared.", "Few compounds of Pa have been made, so a missing competing phase is likelier than usual.", "Protactinium has no stable isotope, so this crystal is radioactive.", "In our tests on oxides, the gap in r²SCAN with a U missed measured ones by 0.5 eV on average, and was about as often too wide as too narrow.", "r²SCAN+U can choose the wrong magnetic order, or give one to a crystal that really has none."], "values": {"formation_energy_eV_per_atom": -2.228, "energy_above_hull_meV_per_atom": 85, "band_gap_eV": 2.38, "gap_is_direct": false, "least_direct_gap_eV": 2.6, "density_g_per_cm3": 7.33, "volume_Å3_per_atom": 11.33, "magnetic_order": "ferrimagnetic", "kind_of_order_is_decided_in_this_method": true, "net_moment_μB_per_formula_unit": 5.0, "formation_energy_with_spin_orbit_eV_per_atom": -2.239, "band_gap_with_spin_orbit_eV": 2.33, "dimensions_of_bonding": 3, "is_polar": true, "nearest_neighbours_Å": {"Fe–O": 1.99, "Ni–O": 2.02, "Pa–O": 2.15}, "neighbours": {"Ni1": "6 O (3 at 2.02 and 3 at 2.16 Å) [NiO₆ octahedron, angles 83 to 100°]", "Ni2": "6 O (3 at 2.07 and 3 at 2.11 Å) [NiO₆ octahedron, angles 78 to 100°]", "Fe": "6 O (3 at 1.99 and 3 at 2.11 Å) [FeO₆ octahedron, angles 79 to 102°]", "Pa": "6 O (3 at 2.15 and 3 at 2.24 Å) [PaO₆ octahedron, angles 79 to 103°]", "O1": "2 Ni at 2.02 and 2.11 Å, 1 Fe at 2.11 Å and 1 Pa at 2.15 Å", "O2": "1 Fe at 1.99 Å, 2 Ni at 2.07 and 2.16 Å and 1 Pa at 2.24 Å"}, "shortest_distances_of_other_pairs_Å": {"Ni–Fe": 2.89, "Ni–Pa": 2.91, "Fe–Pa": 3.83, "Ni–Ni": 3.84}, "lowest_mixture_of_other_formulas": [{"formula": "Pa2O5", "space_group": "R-3m", "share_of_atoms": 0.35, "formation_energy_eV_per_atom": -3.954, "structure_is_from": "our own calculations"}, {"formula": "NiFe2O4", "space_group": "Imma", "share_of_atoms": 0.35, "formation_energy_eV_per_atom": -1.598, "structure_is_from": "the Materials Project"}, {"formula": "NiO", "space_group": "Fm-3m", "share_of_atoms": 0.3, "formation_energy_eV_per_atom": -1.234, "structure_is_from": "the Materials Project"}], "energy_above_that_mixture_meV_per_atom": 85}, "structure": {"cell": {"a": 5.249, "c": 14.244}, "sites": [["Ni", "3a", 0, 0, 0], ["Ni", "3a", 0, 0, 0.4994], ["Fe", "3a", 0, 0, 0.702], ["Pa", "3a", 0, 0, 0.2042], ["O", "9b", 0.0218, 0.7183, 0.6011], ["O", "9b", 0.0221, 0.3508, 0.7644]], "relaxed_in": "r²SCAN+U (U = 2.4 eV on Ni and 2.5 eV on Fe)", "before_relaxation": {"source": "a calculated one from the Alexandria database", "space_group": "R3", "cell": {"a": 5.259, "c": 14.227}, "sites": [["Ni", "3a", 0, 0, 0], ["Ni", "3a", 0, 0, 0.4969], ["Fe", "3a", 0, 0, 0.6959], ["Pa", "3a", 0, 0, 0.2022], ["O", "9b", 0.0113, 0.7158, 0.6059], ["O", "9b", 0.0243, 0.3418, 0.766]]}}, "notes_on_the_results": {"notes": ["Through its 6 O, Ni1 shares a face with 1 Pa, edges with 3 Fe, and corners with 6 Ni (Ni–O–Ni 131 to 138°) and 3 Pa. Through its 6 O, Ni2 shares a face with 1 Fe, edges with 3 Pa, and corners with 6 Ni (Ni–O–Ni 131 to 138°) and 3 Fe. Through its 6 O, Fe shares a face with 1 Ni, edges with 3 Ni, and corners with 3 Ni and 6 Pa. Through its 6 O, Pa shares a face with 1 Ni, edges with 3 Ni, and corners with 3 Ni and 6 Fe.", "The formation energy is relative to Ni's fitted energy, Fe's fitted energy, tetragonal Pa and O₂'s fitted energy.", "Occupations of the d shells' natural orbitals, out of 1 for each spin, with U = 2.5 eV on Fe and 2.4 eV on Ni: Ni1, majority 1.00 × 2, 0.99 × 3 and minority 0.99 × 2, 0.98, 0.16 × 2; Ni2, majority 0.99 × 5 and minority 0.99 × 3, 0.16 × 2; Fe, majority 1.00 × 3, 0.99 × 2 and minority 0.25 × 2, 0.09 × 3.", "The band gap runs from the top of the valence bands at the zone-boundary point k = (0.5, 0, 0.5) in the majority spin to the bottom of the conduction bands at the zone-boundary point k = (0, 0.5, 1) in the other. The least direct gap within one spin lies at the zone-boundary point k = (0.5, 0, 0.5). Here k is in the reciprocal axes of the conventional cell."]}, "run_times": {"relaxation_and_ground_state": ["The learned potential PET-OMat, first guess at the structure, which DFT may not use (10 atoms): 9 s on 4 vCPUs (AMD EPYC).", "r²SCAN+U single point, 21 runs: from 14 s (10 atoms, 4×4×4 k-mesh, light settings) to 2.5 min (10 atoms, 7×7×7 k-mesh, spin-polarised) on 4 vCPUs (Intel Xeon), summing to 21 min.", "r²SCAN+U relaxation, 3 runs (spin-polarised): from 65 s (10 atoms, 98 k-points, 8 steps) to 91 s (20 atoms, 49 k-points, 7 steps) on 16 vCPUs (Intel Xeon), summing to 3.9 min.", "r²SCAN+U single point with band energies, 3 runs (10 atoms, 7×7×7 k-mesh, spin-polarised): from 34 s (bands at 15 k-points) to 55 s (bands at 92 k-points) on 16 vCPUs (Intel Xeon), summing to 2.1 min.", "r²SCAN+U single point with band energies (10 atoms, 4×4×4 k-mesh, bands at 17 k-points, spin-polarised): 75 s on 4 vCPUs (Intel Xeon).", "r²SCAN+U+SOC single point with band energies (10 atoms, 4×4×4 k-mesh, bands at 17 k-points): 41 s on 16 vCPUs (Intel Xeon).", "Together these used 3.3 vCPU-hours."]}}